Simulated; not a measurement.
{"title": "The residual resistivity of LiAl (B32) with Li on sites of Al, 6.2 for each 100 of all its sites, which is 12% of its Al sites", "composition, at.%": {"Li": 56.2, "Al": 43.8}, "the perfect crystal": "LiAl (B32), Fd-3m (227)", "series": ["The residual resistivity of LiAl (B32) with Li on sites of Al", "The residual resistivity of LiAl (B32) with defects, about 6 for each 100 of all the crystal's sites", "The residual resistivity of aluminides with the other element on sites of Al, about 6 for each 100 of all the crystal's sites"], "method": "The Kubo–Greenwood formula, summed by our own script on the levels and velocities of plane-wave PAW DFT in VASP 6.6.1, in r²SCAN, PBEsol and LDA, all on structures that PBEsol relaxed at 400 eV on 2×2×2 k-points. Each method has one self-consistent run on each cell, on 8 other inequivalent k-points, at 400 eV, with a Gaussian smearing of 0.1 eV and the PBE PAW datasets Li and Al. The runs have no spin, and no moments were tried. A periodic cell conducts perfectly by itself, so each one's conductivity, as a mean over directions, was summed with an added scattering rate η of 0.1 to 0.5 eV (a Lorentzian's half width), and fitted to 1/(ρ + aη) + cη. The result is the cells' mean ρ, and the extrapolation is our own. The atoms are at rest, so it leaves out phonons, as well as grain boundaries, surfaces, spin–orbit coupling and localisation beyond the cell.", "structures found by": "Three supercells of different shapes each had 96 Li and 96 Al sites. In each, 12 random Al atoms were replaced by Li. Each cell was shaken and relaxed on the learned potential PET-MAD, and PBEsol then relaxed its atoms and its cell. The disorder is frozen in, and wasn't annealed. We didn't calculate whether the crystal would hold so much, or would hold it in this form, so a real film may instead have other defects, clusters or a second phase.", "our tests": "We compared about 680 of our results with about 3 defects for each 100 sites, in PBEsol, with the dilute limit by another method and program, which they needn't match exactly. In hosts with ample carriers, about 530 defects with no spin gave a median of 0.99 times that limit, with four fifths between 0.78 and 1.22 times, and all between 0.3 and 2.5. Another 70 weak scatterers, whose limit is under 5 µΩ·cm, gave 0.8 to 2.3 times, and 34 that were run with spin 0.2 to 1.9. In semimetals and other hosts with few carriers, 46 gave 0.1 to 3.3 times. That leaves out the cases that we call unresolved and ten whose guests lay in another place, and no larger amount was compared. The functionals share these errors, so their spread is no bound on them.", "lab check": "This method narrowly passed its lab check on crystals. r²SCAN (or PBEsol, for three with moments) was off by a factor of 1.32 on average, where our limit for passing is 1.35, against the measured residual resistivities of 21 crystals with 2 to 26% of vacancies or solutes. It gave 0.6 to 1.3 times the measured value, but 3.5 times for one nitride whose perfect crystal is unstable. It put in the right order all ten pairs that differ only in amount, and whose measured values differ by over 20%. None had interstitials or exchanged atoms, and none was of NiAl, TiN, Ru, Mo, Rh or Ir.", "doubts": ["Some of these results are doubtful; see the notes after them."], "results": {"r²SCAN": {"the residual resistivity, in µΩ·cm": 78.1, "the same from each cell alone, µΩ·cm": [67.7, 110, 56.8], "the same from η of 0.2 to 0.6 eV, µΩ·cm": 89.3, "the same for the perfect crystal, which should give zero, µΩ·cm": 5.0, "states at the Fermi level, per eV and atom": 0.17, "the perfect crystal's states there": 0.18}, "PBEsol": {"the residual resistivity, in µΩ·cm": 67.2, "the same from each cell alone, µΩ·cm": [59.3, 91.1, 51.3], "the same from η of 0.2 to 0.6 eV, µΩ·cm": 77.4, "the same for the perfect crystal, which should give zero, µΩ·cm": 4.2, "states at the Fermi level, per eV and atom": 0.18, "the perfect crystal's states there": 0.22}, "LDA": {"the residual resistivity, in µΩ·cm": 65.8, "the same from each cell alone, µΩ·cm": [58.2, 88.9, 50.4], "the same from η of 0.2 to 0.6 eV, µΩ·cm": 75.7, "the same for the perfect crystal, which should give zero, µΩ·cm": 4.2, "states at the Fermi level, per eV and atom": 0.18, "the perfect crystal's states there": 0.22}}, "the methods' range, as % of their mean": 17, "the resistivity over the number of defects for each 100 of all the sites, µΩ·cm": {"r²SCAN": 12, "PBEsol": 11, "LDA": 11}, "each element's rough share of the states at the Fermi level within the atoms' spheres, in r²SCAN, %": {"Li": 37, "Al": 63}, "the relaxed cells, in PBEsol": {"density, g/cm³": 1.65, "the perfect crystal's density, g/cm³": 1.77, "swelling over the perfect crystal with as many sites, % by volume (unsure by 0.5 points or more)": -0.3, "the largest principal strain of any cell against the perfect crystal, at equal volumes, % (unsure by up to 2 points)": 0.3, "rms move of the atoms from their sites, Å": 0.04, "shortest and typical distance from an atom of the first element to the nearest of the second, Å": {"Al–Al": [2.67, 2.72], "Al–Li": [2.69, 2.73], "Li–Li": [2.64, 2.7]}}, "the first cell": {"vectors, Å": [[9.524, 9.505, -0.005], [-9.496, 9.481, -6.298], [-6.349, 6.33, 12.64]], "atoms, Å": [["Li", -4.71, 14.22, -1.55], ["Li", -6.36, 12.67, -3.08], ["Li", -1.6, 17.43, -1.62], ["Li", -3.16, 15.77, -3.14], ["Li", -7.93, 11.06, -1.54], ["Li", -9.49, 9.49, -3.14], ["Li", -3.14, 15.82, -6.3], ["Li", 1.62, 11.1, 1.57], ["Li", 0.06, 9.48, 0.02], ["Li", 4.78, 14.23, 1.55], ["Li", 3.17, 12.64, -0.07], ["Li", 1.59, 11.06, -1.55], ["Li", -1.57, 7.9, 1.6], ["Li", -3.15, 6.31, -0.02], ["Li", 1.61, 7.89, 4.76], ["Li", 0.06, 6.32, 3.13], ["Li", 4.83, 11.06, 4.71], ["Li", 3.16, 9.48, 3.08], ["Li", 1.58, 7.92, 1.6], ["Li", -1.57, 4.75, 4.73], ["Li", -3.17, 3.18, 3.12], ["Li", -4.78, 17.42, 1.55], ["Li", -6.36, 15.75, 0.0], ["Li", -7.92, 14.25, -1.58], ["Li", -11.08, 11.08, 1.57], ["Li", -3.14, 18.97, 0.01], ["Li", -7.93, 14.24, 1.6], ["Li", -9.46, 12.69, -0.02], ["Li", 6.32, 9.49, 3.15], ["Li", -1.55, 14.29, 1.64], ["Li", -3.13, 12.64, 0.06], ["Li", 1.56, 17.37, 1.63], ["Li", 0.01, 15.82, 0.0], ["Li", -4.74, 11.07, 1.63], ["Li", -6.32, 9.47, 0.03], ["Li", -1.64, 11.08, 4.82], ["Li", -3.14, 9.49, 3.18], ["Li", 1.58, 14.29, 4.72], ["Li", 0.01, 12.65, 3.2], ["Li", -4.72, 7.95, 4.8], ["Li", -6.31, 6.32, 3.16], ["Li", 1.63, 11.1, 7.91], ["Li", -0.02, 9.55, 6.31], ["Li", -4.73, 4.77, 7.93], ["Li", 3.19, 12.71, 6.28], ["Li", 1.58, 11.12, 4.71], ["Li", -1.63, 7.97, 7.88], ["Li", -3.15, 6.34, 6.32], ["Li", -7.92, 17.42, 4.74], ["Li", -9.49, 15.86, 3.19], ["Li", -4.74, 20.57, 4.73], ["Li", -6.33, 18.99, 3.15], ["Li", -11.11, 14.21, 4.72], ["Li", -12.67, 12.65, 3.15], ["Li", -6.28, 18.98, 0.01], ["Li", -4.77, 14.24, 4.75], ["Li", -6.33, 12.64, 3.18], ["Li", -1.54, 17.38, 4.7], ["Li", -3.17, 15.82, 3.17], ["Li", -7.91, 11.06, 4.75], ["Li", -9.5, 9.49, 3.16], ["Li", -1.57, 14.3, 7.97], ["Li", -3.17, 12.69, 6.36], ["Li", 1.57, 17.37, 7.94], ["Li", 0.0, 15.83, 6.33], ["Li", -4.72, 11.04, 7.88], ["Li", -6.36, 9.47, 6.35], ["Li", 0.01, 15.82, 3.17], ["Li", -1.56, 11.14, 11.12], ["Li", -3.17, 9.55, 9.54], ["Li", 1.54, 14.23, 11.07], ["Li", 0.0, 12.68, 9.48], ["Li", -3.16, 9.49, 6.34], ["Li", -4.81, 7.89, 11.07], ["Li", 3.16, 15.82, 9.48], ["Li", -1.58, 14.26, -4.77], ["Li", -9.52, 18.96, 6.33], ["Li", -11.07, 17.45, 4.78], ["Li", -3.19, 6.33, 9.46], ["Li", 1.58, 17.4, -4.73], ["Li", -6.31, 22.15, 6.32], ["Li", -4.76, 11.09, -4.7], ["Li", -12.67, 15.85, 6.36], ["Li", -4.75, 17.41, 7.88], ["Li", -6.35, 15.81, 6.33], ["Li", -1.57, 20.56, 7.88], ["Li", -3.15, 18.99, 6.3], ["Li", -7.92, 14.24, 7.9], ["Li", -9.51, 12.66, 6.33], ["Li", 1.61, 7.9, -1.57], ["Li", -6.35, 12.65, 9.48], ["Li", 4.81, 11.05, -1.63], ["Li", -3.22, 15.88, 9.51], ["Li", -1.56, 4.72, -1.58], ["Li", -9.51, 9.49, 9.47], ["Li", 4.88, 7.88, 1.57], ["Li", 3.13, 6.38, 0.07], ["Li", 7.91, 11.04, 1.61], ["Li", 6.35, 9.5, 0.0], ["Li", 1.6, 4.73, 1.59], ["Li", -0.02, 3.16, 0.02], ["Li", 0.01, 15.81, 9.5], ["Li", -1.57, 11.06, -1.55], ["Li", -3.15, 9.47, -3.15], ["Li", 1.6, 14.24, -1.59], ["Li", 0.04, 12.6, -3.12], ["Li", -4.75, 7.9, -1.57], ["Li", 3.19, 15.82, -3.18], ["Al", -7.93, 11.09, -4.72], ["Al", 0.0, 18.96, -6.28], ["Al", -4.78, 14.2, -4.72], ["Al", -3.2, 9.48, 12.62], ["Al", -1.56, 17.39, -4.72], ["Al", -1.56, 7.91, -1.58], ["Al", -3.17, 6.33, -3.15], ["Al", 0.01, 9.49, -3.15], ["Al", 4.77, 14.24, -1.6], ["Al", -3.15, 18.98, 9.48], ["Al", -1.58, 4.76, 1.57], ["Al", 6.36, 12.65, -0.01], ["Al", -0.01, 6.33, 0.0], ["Al", 4.76, 11.1, 1.55], ["Al", 3.23, 9.48, 0.02], ["Al", -0.02, 3.15, 3.16], ["Al", -4.78, 17.38, -1.58], ["Al", -6.27, 15.81, -3.16], ["Al", -11.09, 11.09, -1.57], ["Al", -4.73, 11.07, -1.55], ["Al", -6.34, 9.49, -3.14], ["Al", -1.56, 14.22, -1.56], ["Al", -3.15, 12.65, -3.16], ["Al", 1.61, 17.4, -1.57], ["Al", 0.01, 15.83, -3.16], ["Al", -4.73, 7.9, 1.59], ["Al", 3.18, 15.81, 0.01], ["Al", -1.55, 11.06, 1.62], ["Al", -3.15, 9.48, 0.02], ["Al", 1.61, 14.22, 1.59], ["Al", 0.01, 12.67, 0.04], ["Al", -1.54, 7.91, 4.72], ["Al", -3.15, 6.33, 3.18], ["Al", 0.01, 9.51, 3.21], ["Al", -4.74, 4.75, 4.73], ["Al", 3.22, 12.66, 3.17], ["Al", -11.05, 14.26, 1.6], ["Al", -12.65, 12.67, 0.05], ["Al", -7.93, 17.42, 1.55], ["Al", -0.02, 6.35, 6.34], ["Al", -4.75, 20.6, 1.57], ["Al", -7.9, 11.06, 1.58], ["Al", 0.0, 18.98, 0.0], ["Al", -4.74, 14.23, 1.59], ["Al", -6.32, 12.65, 0.02], ["Al", -1.56, 17.4, 1.59], ["Al", -3.17, 15.86, 0.0], ["Al", -4.75, 11.06, 4.75], ["Al", -6.33, 9.47, 3.19], ["Al", -1.57, 14.23, 4.76], ["Al", -3.17, 12.67, 3.2], ["Al", 1.61, 17.39, 4.74], ["Al", -4.74, 7.93, 7.93], ["Al", -6.32, 6.34, 6.36], ["Al", -1.58, 11.09, 7.92], ["Al", 1.6, 14.24, 7.89], ["Al", -0.01, 12.68, 6.36], ["Al", -7.91, 20.57, 4.75], ["Al", 0.0, 9.52, 9.46], ["Al", -14.25, 14.26, 4.77], ["Al", -6.3, 22.18, 3.19], ["Al", -7.93, 14.24, 4.75], ["Al", -9.5, 12.65, 3.16], ["Al", -4.75, 17.4, 4.74], ["Al", -6.35, 15.84, 3.14], ["Al", -11.09, 11.06, 4.74], ["Al", -3.16, 18.99, 3.13], ["Al", -7.93, 11.08, 7.91], ["Al", 0.02, 18.97, 6.32], ["Al", -4.77, 14.24, 7.92], ["Al", -6.33, 12.64, 6.32], ["Al", -1.58, 17.41, 7.9], ["Al", -3.15, 15.82, 6.32], ["Al", -4.79, 11.09, 11.09], ["Al", -6.34, 9.47, 9.47], ["Al", -1.62, 14.26, 11.07], ["Al", -3.16, 12.66, 9.5], ["Al", -7.92, 7.92, 11.06], ["Al", -11.09, 14.24, 7.9], ["Al", -3.18, 22.16, 6.33], ["Al", -7.92, 17.38, 7.9], ["Al", -9.54, 15.82, 6.3], ["Al", -4.74, 20.54, 7.92], ["Al", -6.34, 19.0, 6.32]]}, "notes_on_the_results": {"doubts": ["In r²SCAN, PBEsol and LDA the cells differ so much that the value is over 15% unsure."]}, "run_times": ["relaxations with the learned potential PET-MAD, and not DFT, 4 runs (192 atoms): 24 to 37 s each on 4 vCPUs (AMD EPYC).", "PBEsol relaxation, in VASP, 4 runs (192 atoms): 100 to 419 s each on 32 vCPUs (AMD EPYC, Intel Xeon).", "r²SCAN single point with optical matrix elements, in VASP, 6 runs (192 atoms): 623 to 913 s each on 32 vCPUs (AMD EPYC).", "PBEsol single point with optical matrix elements, in VASP, 6 runs (192 atoms): 290 to 393 s each on 32 vCPUs (AMD EPYC, Intel Xeon).", "LDA single point with optical matrix elements, in VASP, 6 runs (192 atoms): 255 to 432 s each on 32 vCPUs (AMD EPYC, Intel Xeon)."]}